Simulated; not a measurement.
{"formula": "CsDyZnTe3", "space_group": "Cmcm", "property": "an insulator's quasiparticle gap, as photoemission measures it", "method": {"name": "G₀W₀, starting from the crystal as relaxed in r²SCAN+rVV10", "program": "dft", "settings": {"start": "PBE"}, "as_run": ["G₀W₀ from PBE, by the DFT code, on the structure that r²SCAN+rVV10 relaxed in the DFT code, with the screening's full dependence on frequency and without spin–orbit coupling or phonons."], "by_quantity": ["band gap, least direct gap: G₀W₀ from PBE"], "in_general": "One step of many-body perturbation theory corrects a starting functional's band edges for screened exchange and correlation. Excitons, phonons and spin–orbit coupling, which usually lower absorption edges, are left out. Started from r²SCAN it averaged 0.1 eV above 24 simple solids' measured gaps, and started from HSE06 0.3, scattering by 0.2. From r²SCAN, shallow filled d levels left gaps too narrow, by 1.4 eV in CuCl and 0.5 in ZnO, probably partly because our basis is incomplete. The DFT code calculates the quasiparticle levels. Our own scripts extrapolate them in plane waves and k-points, interpolate the corrections onto the crystal's denser bands, and for heavy atoms may estimate spin–orbit coupling from its effect in r²SCAN.", "caveats": ["One step of GW depends on its start. From PBE it usually leaves gaps too narrow, most with shallow filled d levels, or where it more than doubles PBE's gap.", "Our PAW files hold the 4f electrons of Dy in the core, as those of a trivalent ion, so its 4f moments and levels are left out unless a method treats that shell by name."]}, "notes": ["G₀W₀ from PBE, by the DFT code, on the structure that r²SCAN+rVV10 relaxed in the DFT code, with the screening's full dependence on frequency and without spin–orbit coupling or phonons.", "The 4f electrons of Dy are held in the core, so this is the gap between the other bands, and any 4f level inside it is missed. There is no harder PAW file with that core, so every run has the usual one for Dy. Spin–orbit coupling on Te can narrow the gap by tenths of an eV or more where its p or d states form a band edge, above all a degenerate one, and any change that the coupling has been found to make in this crystal's gap by another method is a guide to how much."], "structure": {"cell": {"a": 4.376, "b": 16.74, "c": 11.604}, "sites": [["Cs", "4c", 0, 0.2556, 0.25], ["Dy", "4a", 0, 0, 0], ["Zn", "4c", 0, 0.5402, 0.25], ["Te", "4c", 0, 0.9419, 0.25], ["Te", "8f", 0, 0.377, 0.557]], "relaxed_in": "r²SCAN+rVV10", "starting_structure": "a measured one from the Crystallography Open Database"}, "values": {"band_gap_by_G₀W₀_from_PBE_in_eV": 2.48, "least_direct_gap_by_G₀W₀_from_PBE_in_eV": 2.48, "excess_of_the_least_direct_gap_over_the_band_gap_by_G₀W₀_from_PBE_in_eV": 0}, "notes_on_the_results": {"notes": ["Band gap by G₀W₀: 2.48 eV, direct, at Γ. Other k-points, in another valley or along a flat band, lie so near an edge in energy that whether the gap is direct is too close to tell. Taken at face value, the conduction band is 0.02 eV higher at the zone-boundary point k = (0, 1, 0) than at Γ. Here k is in the reciprocal axes of the conventional cell.", "In PBE, G₀W₀'s two edge states lie 1.35 eV apart. With bare exact exchange in place of PBE's exchange and correlation they would lie 7.3 eV apart, so screening takes back 4.8 eV. The quasiparticles' weights Z are 0.77 at the top and 0.78 at the bottom.", "Convergence: 24 k-points, with the screening and the empty bands cut off at 100 eV, give an unconverged 2.33 eV. Extrapolating the mesh, from 10 and 24 points, changes that by +0.01 eV. Extrapolating the basis, by runs with harder PAW files and cutoffs of up to 260 eV on a coarser mesh, and by a remainder that is fitted to higher cutoffs in small cells, changes it by +0.14 eV. The numerical error is about ±0.06 eV, mostly from the basis."], "on_the_method": {"caveats": ["The numerical error is about ±0.06 eV, mostly from the basis."], "uncertainty_of_the_calculation": {"band gap": "0.06 eV"}}}, "run_times": {"this_calculation": ["G₀W₀@PBE quasiparticle energies with their ground state, 3 runs (12 atoms): from 9.5 min (4 k-points, 1,045 bands, 100 eV screening cutoff) to 17 min (10 k-points, 1,045 bands, 100 eV screening cutoff) on 4 vCPUs (Intel Xeon), summing to 42 min.", "G₀W₀@PBE quasiparticle energies with their ground state, 2 runs (12 atoms): 8.1 min (4 k-points, 2,133 bands, 165 eV screening cutoff) and 18 min (24 k-points, 1,045 bands, 100 eV screening cutoff) on 16 vCPUs.", "G₀W₀@PBE quasiparticle energies with their ground state (12 atoms, 4 k-points, 4,134 bands, 260 eV screening cutoff): 11 min on 60 vCPUs (AMD EPYC).", "r²SCAN+rVV10 single point with band energies (12 atoms, 24 k-points, bands at 10 k-points): 19 s on 4 vCPUs (Intel Xeon).", "Together these used 21 vCPU-hours."]}}